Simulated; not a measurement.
{"step": "CCHCHCHC(C)CHC* → CCHC(C)CHCCHC* + H*", "face": "Ru(10-11)", "about": "Part of a network of reactions for the thermal atomic layer deposition of Ru on itself. The slab was cut from the crystal at rev-vdW-DF2's lattice (a = 2.711, c = 4.276 Å), and is 6.5 Å thick, with its lowest 50% of atoms held. In rev-vdW-DF2 its surface energy is 10% above that of the lowest face that was tried, (0001). In rev-vdW-DF2's tests of this slab with Cl, CO and an adatom, a finer k-mesh than the energies' moved an energy of adsorption by up to 0.02 eV (1.0%), a wider cell (where the site was the same) by 0.008 eV (0.4%), and more held layers by 0.09 eV (4.8%), where the percentages are of those energies' mean size.", "method": "Plane-wave PAW DFT in our DFT code. rev-vdW-DF2 made the structures and vibrations, from starts that learned potentials proposed, and r²SCAN+rVV10, optB88-vdW and RPBE are single points on those structures. optB88-vdW is close kin to rev-vdW-DF2, so their agreement shows little, and RPBE has no dispersion, so it binds large fragments too weakly. A star marks what is adsorbed. Each fragment is alone in its cell on a clean face, where a film that grows is crowded and rough. Energies are electronic, with no zero-point energy unless they say so. The slab is Ru56, with its lowest 28 atoms held, in a cell of 0.93 nm² by 22.5 Å, with a dipole correction. Its k-mesh is 2×2 shifted for structures and 3×3 for energies, which are extrapolated from a Gaussian smearing of 0.2 eV. Each energy had a search for lower electronic states. rev-vdW-DF2's also tested for a magnet, and the other methods have spin only where it found one. Wavenumbers are with the slab held still, so by the reduced mass the stretch of a bond to one of its atoms is too low, by up to about half where that atom is much the lighter. Reactants and products are each at their lowest found, and apart, from runs that aren't among those timed here. Atoms count as bonded within 1.22 times the sum of their covalent radii plus 0.1 Å, and hollows of different stacking aren't told apart.", "search": "The learned potential PET-MAD began 18 scans and 40 guesses with the bonds half made, and refined the lowest, which it also tried at 24 other places. Another learned potential climbed from 32 copies of the lowest tops. DFT tried 1 of the lowest paths, and a lower one may exist. Moves between sites and conformers are taken to be faster than the step. One calculator jumped between all these structures, which is the likely cause of any warning on its trajectory's energy.", "known_errors": ["Against 15 barriers of small molecules on Ru, Rh, Ir and NiAl, derived from measurements (three are those of functionals that match molecular beams, one of them RPBE), the mean absolute error was 0.41 eV (46% of the mean size) in rev-vdW-DF2, 0.50 (55%) in r²SCAN+rVV10, 0.35 (39%) in optB88-vdW and 0.16 (18%) in RPBE. On average rev-vdW-DF2 put the 7 from the gas 0.56 eV (77%) too low, the 5 splittings on the surface 0.29 eV (31%) too low and the 3 recombinations 0.28 eV (22%) too high. In rev-vdW-DF2, 29 differences between them of over 0.2 eV (0.87 on average) were 58% off, and 86% had the right sign. So rev-vdW-DF2 missed our pass mark (0.2 eV and 25%, with differences under 50% off and 85% right in sign). RPBE met it. Trends between faces are barely tested. No measured case had a halogen, a precursor or a large ligand, or was on Mo or a silicide.", "A random 162 steps were searched again on PET-MAD alone, about three times as hard and from another seed. In rev-vdW-DF2 its top was over 0.1 eV lower (about 14% of a typical barrier) in 24, and that much higher in 11. Only 10 of the lower ones were converged saddles that lead to the products, and those were at most 0.5 eV lower.", "As a test of the program alone, VASP made r²SCAN+rVV10 single points on the same structures for 1099 steps of smaller fragments without spin. Its barriers differed from our DFT code's by a mean 0.004 eV (0.6% of their mean size), and by at most 0.03."], "outcome": "The top is a saddle that was converged on DFT's forces, with a negative curvature along its mode. DFT relaxations from its two sides gave the structures before and after it. Those could stop at 0.05 eV/Å, so either may be a shelf and no true minimum.", "top_above_the_reactants_eV": {"rev-vdW-DF2": 0.83, "r²SCAN+rVV10": 0.88, "optB88-vdW": 0.95, "RPBE": 0.92, "range": "0.12 eV, 13% of their mean size (0.12 eV without RPBE)"}, "reaction_energy_eV": {"rev-vdW-DF2": -0.43, "r²SCAN+rVV10": -0.49, "optB88-vdW": -0.35, "RPBE": -0.38, "range": "0.14 eV, 34% of their mean size (0.14 eV without RPBE)", "signs": "agree"}, "rates": {"about": "By transition-state theory, at kT/h over the highest in free energy of the top and the two sides, with no tunnelling, diffusion or count of equivalent paths. Where two fragments meet, a constant is per site, and is to be multiplied by both coverages. The adsorbate's atoms vibrate harmonically on a rigid slab, with imaginary modes and those under 50 cm⁻¹ raised to that, which understates the entropy of what is loosely bound.", "°C": [200, 300, 400], "forward": {"rev-vdW-DF2_zero_point_change_to_the_top_eV": -0.17, "rev-vdW-DF2_prefactor_over_the_top_at_300_°C_per_s": "1.1e+13", "log10_rate_constant_per_s": {"rev-vdW-DF2": [5.9, 7.2, 8.1], "r²SCAN+rVV10": [5.4, 6.8, 7.8], "optB88-vdW": [4.6, 6.1, 7.2], "RPBE": [4.9, 6.4, 7.5], "range": [1.3, 1.1, 0.9], "range_without_RPBE": [1.3, 1.1, 0.9]}}, "backward": {"rev-vdW-DF2_zero_point_change_to_the_top_eV": -0.04, "rev-vdW-DF2_prefactor_over_the_top_at_300_°C_per_s": "1.9e+13", "log10_rate_constant_per_s": {"rev-vdW-DF2": [0.1, 2.5, 4.1], "r²SCAN+rVV10": [-1.0, 1.6, 3.4], "optB88-vdW": [-0.3, 2.2, 3.9], "RPBE": [-0.3, 2.1, 3.8], "range": [1.1, 0.9, 0.7], "range_without_RPBE": [1.1, 0.9, 0.7]}}}, "in_rev-vdW-DF2": {"apart": {"CCHCHCHC(C)CHC*": "C to 4 Ru (×3); C to 1 Ru (×5)", "CCHC(C)CHCCHC*": "C to 3 Ru (×2); C to 1 Ru (×4); C to 4 Ru (×2)", "H*": "H to 3 Ru"}, "along_the_path": {"before": {"eV_against_the_top_on_the_structures_mesh": -0.31, "parting_C4–H5_Å": 1.12, "bonded": "C to 4 Ru (×3); C to 1 Ru (×4); C to 2 Ru"}, "top": {"eV_against_the_top_on_the_structures_mesh": 0.0, "parting_C4–H5_Å": 1.53, "bonded": "C to 4 Ru (×3); C to 1 Ru (×4); C to 2 Ru; H to 1 Ru"}, "after": {"eV_against_the_top_on_the_structures_mesh": -0.66, "parting_C4–H5_Å": 3.21, "bonded": "C to 4 Ru (×3); C to 1 Ru (×4); C to 2 Ru; H to 2 Ru"}}, "at_the_top": {"bonds_to_the_slab_Å": {"C1–Ru(s)": [2.04, 2.1, 2.15, 2.32], "C2–Ru(s)": [2.27], "C4–Ru(s)": [2.12, 2.3], "H5–Ru(s)": [1.7], "C6–Ru(s)": [2.34], "C8–Ru(s)": [2.2], "C9–Ru(s)": [2.05, 2.08, 2.19, 2.28], "C10–Ru(s)": [2.2], "C12–Ru(s)": [2.12, 2.17, 2.18, 2.22]}, "own_bonds_Å": {"C1–C2": 1.44, "C2–C4": 1.46, "C4–C6": 1.41, "C6–C8": 1.51, "C8–C9": 1.44, "C8–C10": 1.45, "C10–C12": 1.47}, "bader_charge_e": -1.93, "bader_charges_e": {"C1": -0.55, "C2": -0.07, "C4": -0.22, "C6": -0.08, "C8": -0.05, "C9": -0.52, "C10": -0.07, "C12": -0.55}, "work_function_eV": {"clean": 5.2, "with_it": 4.41}, "d_band_centre_of_the_bonded_atoms_when_clean_eV": -1.38, "largest_move_of_a_slab_atom_Å": 0.15, "wavenumbers_cm-1": "894i 193 229 261 275 317 344 354 387 409 433 448 493 509 528 558 594 640 670 744 773 822 906 1046 1048 1097 1130 1180 1250 1266 1289 1401 1695 3008 3042 3053", "structure_Å": "C1 0.00 0.00 0.90; C2 1.08 -0.26 1.82; H3 1.04 -0.96 2.66; C4 2.11 0.75 1.65; H5 1.54 2.14 1.34; C6 3.36 0.89 2.28; H7 3.65 0.19 3.08; C8 4.33 1.97 1.88; C9 5.20 1.44 0.87; C10 4.29 3.41 2.03; H11 3.63 3.88 2.77; C12 4.99 4.17 0.99; Ru(s) 1.41 1.47 -0.22; Ru(s) 1.36 -1.25 -0.20; Ru(s) -1.22 1.49 0.05; Ru(s) -1.32 -1.28 0.02; Ru(s) 3.68 0.04 0.12; Ru(s) 3.65 2.87 0.00; Ru(s) 6.28 2.83 -0.23; Ru(s) 6.28 0.11 -0.25; Ru(s) 6.26 5.48 -0.19; Ru(s) 3.62 5.58 0.04"}}, "run_times": ["a search for a fragment's poses with the learned potential PET-MAD (68 atoms): 696 s on 16 vCPUs (Intel Xeon).", "a search for a step's saddles with the learned potential PET-MAD (68 atoms): 369 s on 16 vCPUs (AMD EPYC).", "rev-vdW-DF2 search for a saddle and its ends in our DFT code, with the learned potential PET-MAD choosing the steps (68 atoms): 361 s on 16 vCPUs (AMD EPYC).", "rev-vdW-DF2 relaxation of a slab in our DFT code (56 atoms): 27 s on 16 vCPUs (AMD EPYC).", "rev-vdW-DF2 single point on a slab in our DFT code, with a search for lower electronic states, 3 runs (56 to 68 atoms): 19 to 344 s each on 16 vCPUs (AMD EPYC, Intel Xeon).", "r²SCAN+rVV10 single point on a slab in our DFT code, with a search for lower electronic states, 2 runs (56 to 68 atoms): 134 to 290 s each on 16 vCPUs (AMD EPYC, Intel Xeon).", "optB88-vdW single point on a slab in our DFT code, with a search for lower electronic states, 2 runs (56 to 68 atoms): 45 to 69 s each on 16 vCPUs (AMD EPYC, Intel Xeon).", "RPBE single point on a slab in our DFT code, with a search for lower electronic states, 2 runs (56 to 68 atoms): 65 to 70 s each on 16 vCPUs (Intel Xeon).", "searches for saddles and their ends with a learned potential, and not DFT (68 atoms): 20 s on one shared H100.", "rev-vdW-DF2 force constants of an adsorbate by finite differences in our DFT code, 2 runs (68 atoms): 470 to 566 s each on 16 vCPUs (Intel Xeon)."]}